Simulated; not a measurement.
{"material": "amorphous Ho₀.₉Ga₀.₁O₁.₅ on 3C-SiC", "family": "amorphous insulators on silicon, germanium and other cubic channels", "design": {"channel": "3C-SiC", "host": "Ho", "guest": "Ga", "share": 0.1, "nitrogen": 0}, "what": "one periodic stack of amorphous Ho₀.₉Ga₀.₁O₁.₅ and 3C-SiC(001), with two interfaces", "formula": "Ga3Ho27C60O65Si70", "method": "A stack is periodic, with two abrupt interfaces on 3C-SiC(001), and has no native oxide, interlayer, hydrogen or fixed charge. Both of the channel's faces end in Si. The insulator has just enough extra anions to take the electrons of the faces' cut bonds. The insulator was melted and quenched between the faces by the learned potential PET-MAD, with every mass set to 25 u, under restraints that keep the channel whole, its back bonds free of anions, the anions apart and the film unpolarised. Then r²SCAN relaxed it for up to about eight steps at one k-point, with the channel's inner planes held, and lined up the two sides by the potentials at their atoms. The insulator's edges are medians over 6 cells of the glass alone, which PET-MAD quenched and r²SCAN relaxed. They are from PBE0 with 1/ε∞ of exact exchange, in one snapshot of PET-MAD's zero-point and 300 K vibrations. The channel's edges are HSE06's at r²SCAN's lattice, with the valence edge raised as spin–orbit coupling raises r²SCAN's. The code is our DFT code, but for the channel's lattice and spin–orbit shift and the glass's ε∞, which are VASP's.", "check_against_measurements": {"summary": "This method failed its check, against internal photoemission from one group on 12 channels and photoemission from seven groups on silicon. Between channels, a change in the insulator's conduction edge over the channel's valence edge was 0.68 eV off (root mean square), where 0.5 was allowed and predicting no change gives 0.70. A change of insulator was 0.69 eV off for electrons, against 0.64, and 0.87 for holes, against 0.92. Without silica, both were about twice as far off as predicting no change. Against internal photoemission, the conduction edges of insulators other than silica lay 0.5 eV too low on silicon, on average, and 0.5 eV too high on germanium. Barriers for holes were 0.7 eV too high on average, and Al₂O₃'s and HfO₂'s on silicon 0.9 to 2.3 eV too high. Nine of the alloy channels weren't compared, SiGe among them. The channel's gap, which the barrier for electrons subtracts, is unchecked, as are the density, the permittivity and the bonds.", "properties": {}}, "known_limit": "Where our DFT code holds a lanthanide's 4f shell in the core, it uses pslibrary's PAW files with an added f projector. That projector was set by agreement with VASP, so a repeat in VASP isn't wholly independent.", "caveats": ["The potential feels no long-range field, and it sets where the ions near the interface end up, and so the interface's dipole. Melting eight pairs again in r²SCAN moved their mean barriers by up to 0.7 eV, and the standard errors leave that out.", "A stack has a gap if r²SCAN gives it over 0.3 eV at its one k-point. The others are averaged in, and the mean is unsound if they are the majority.", "The learned potential treated Ho as Y. DFT has Ho with its 4f shell in the core, so the edges leave out any 4f levels.", "By our own rule, a cell is partly crystallised if its cations' strongest Bragg peak is over half a perfect crystal's. Glassy ones have 0.15 to 0.4 of it, and some lie between.", "The hybrid's gaps of these glasses can miss those of real films by about 2 eV either way. Silica's is 9.9 eV against a measured 8.9 (Afanas'ev and Stesmans, 2000)."], "this_stack": {"electron_barrier_ev": 1.791, "hole_barrier_ev": 1.504, "r2scan_gap_at_one_k_point_ev": 2.525}, "mean_of_all_stacks": {"electron_barrier_ev": 2.491, "hole_barrier_ev": 0.804, "percent_with_a_gap": 100.0}, "partly_crystallised": false, "strongest_bragg_peak_of_the_cations": 0.353, "mean_atom_of_the_channel_faces": {"bonds_to_insulator_anions": 2.05, "bonds_to_insulator_cations": 0.0, "bonds_along_the_face": 0.0, "share_with_under_four_bonds": 0.0}, "largest_force_left_ev_angstrom": 0.177, "quench_ps": 13.8, "structure_from_learned_potential": {"lattice_angstrom": [[8.708, 4.354, 0.0], [-4.354, 8.708, 0.0], [0.0, 0.0, 29.068]], "sites_fractional": [["Si", 0.9877, 0.9958, 0.4474], ["Si", 0.2765, 0.0837, 0.451], ["Si", 0.2022, 0.3985, 0.4452], ["Si", 0.4841, 0.4941, 0.446], ["Si", 0.4155, 0.8094, 0.4464], ["Si", 0.6995, 0.9034, 0.4477], ["Si", 0.6204, 0.2222, 0.4536], ["Si", 0.9169, 0.3068, 0.4461], ["Si", 0.7709, 0.6023, 0.4559], ["Si", 0.1328, 0.7022, 0.4552], ["C", 0.2504, 0.2433, 0.4127], ["C", 0.3482, 0.951, 0.4102], ["C", 0.4498, 0.6512, 0.4111], ["C", 0.5502, 0.3496, 0.4108], ["C", 0.6475, 0.0594, 0.4152], ["C", 0.7466, 0.749, 0.4133], ["C", 0.851, 0.46, 0.4146], ["C", 0.9506, 0.1505, 0.4107], ["C", 0.0505, 0.8423, 0.415], ["C", 0.1542, 0.5539, 0.4124], ["Si", 0.1009, 0.1985, 0.3735], ["Si", 0.1985, 0.8976, 0.3743], ["Si", 0.3007, 0.6017, 0.3735], ["Si", 0.4007, 0.2958, 0.3745], ["Si", 0.499, 0.005, 0.3751], ["Si", 0.6002, 0.6996, 0.3739], ["Si", 0.7015, 0.4025, 0.3745], ["Si", 0.7982, 0.1022, 0.3744], ["Si", 0.9004, 0.7952, 0.3759], ["Si", 0.0003, 0.506, 0.3755], ["C", 0.15, 0.05, 0.337], ["C", 0.45, 0.15, 0.337], ["C", 0.35, 0.45, 0.337], ["C", 0.65, 0.55, 0.337], ["C", 0.55, 0.85, 0.337], ["C", 0.85, 0.95, 0.337], ["C", 0.75, 0.25, 0.337], ["C", 0.05, 0.35, 0.337], ["C", 0.95, 0.65, 0.337], ["C", 0.25, 0.75, 0.337], ["Si", 0.0, 0.0, 0.2996], ["Si", 0.3, 0.1, 0.2996], ["Si", 0.2, 0.4, 0.2996], ["Si", 0.5, 0.5, 0.2996], ["Si", 0.4, 0.8, 0.2996], ["Si", 0.7, 0.9, 0.2996], ["Si", 0.6, 0.2, 0.2996], ["Si", 0.9, 0.3, 0.2996], ["Si", 0.8, 0.6, 0.2996], ["Si", 0.1, 0.7, 0.2996], ["C", 0.25, 0.25, 0.2621], ["C", 0.35, 0.95, 0.2621], ["C", 0.45, 0.65, 0.2621], ["C", 0.55, 0.35, 0.2621], ["C", 0.65, 0.05, 0.2621], ["C", 0.75, 0.75, 0.2621], ["C", 0.85, 0.45, 0.2621], ["C", 0.95, 0.15, 0.2621], ["C", 0.05, 0.85, 0.2621], ["C", 0.15, 0.55, 0.2621], ["Si", 0.1, 0.2, 0.2247], ["Si", 0.2, 0.9, 0.2247], ["Si", 0.3, 0.6, 0.2247], ["Si", 0.4, 0.3, 0.2247], ["Si", 0.5, 1.0, 0.2247], ["Si", 0.6, 0.7, 0.2247], ["Si", 0.7, 0.4, 0.2247], ["Si", 0.8, 0.1, 0.2247], ["Si", 0.9, 0.8, 0.2247], ["Si", 1.0, 0.5, 0.2247], ["C", 0.15, 0.05, 0.1872], ["C", 0.45, 0.15, 0.1872], ["C", 0.35, 0.45, 0.1872], ["C", 0.65, 0.55, 0.1872], ["C", 0.55, 0.85, 0.1872], ["C", 0.85, 0.95, 0.1872], ["C", 0.75, 0.25, 0.1872], ["C", 0.05, 0.35, 0.1872], ["C", 0.95, 0.65, 0.1872], ["C", 0.25, 0.75, 0.1872], ["Si", 0.0, 0.0, 0.1498], ["Si", 0.3, 0.1, 0.1498], ["Si", 0.2, 0.4, 0.1498], ["Si", 0.5, 0.5, 0.1498], ["Si", 0.4, 0.8, 0.1498], ["Si", 0.7, 0.9, 0.1498], ["Si", 0.6, 0.2, 0.1498], ["Si", 0.9, 0.3, 0.1498], ["Si", 0.8, 0.6, 0.1498], ["Si", 0.1, 0.7, 0.1498], ["C", 0.25, 0.25, 0.1123], ["C", 0.35, 0.95, 0.1123], ["C", 0.45, 0.65, 0.1123], ["C", 0.55, 0.35, 0.1123], ["C", 0.65, 0.05, 0.1123], ["C", 0.75, 0.75, 0.1123], ["C", 0.85, 0.45, 0.1123], ["C", 0.95, 0.15, 0.1123], ["C", 0.05, 0.85, 0.1123], ["C", 0.15, 0.55, 0.1123], ["Si", 0.098, 0.1982, 0.0733], ["Si", 0.2027, 0.9018, 0.0741], ["Si", 0.3014, 0.5988, 0.0777], ["Si", 0.3994, 0.2975, 0.0764], ["Si", 0.4989, 0.9985, 0.0725], ["Si", 0.5993, 0.7039, 0.0744], ["Si", 0.7003, 0.4002, 0.0772], ["Si", 0.8015, 0.0996, 0.0719], ["Si", 0.8984, 0.8069, 0.0735], ["Si", 0.9986, 0.4996, 0.0769], ["C", 0.1557, 0.05, 0.0321], ["C", 0.4476, 0.1531, 0.0362], ["C", 0.3495, 0.4495, 0.0408], ["C", 0.652, 0.5495, 0.0406], ["C", 0.5469, 0.8491, 0.0312], ["C", 0.8494, 0.9542, 0.0291], ["C", 0.7475, 0.2568, 0.0387], ["C", 0.0421, 0.3519, 0.0371], ["C", 0.9527, 0.6502, 0.0414], ["C", 0.2528, 0.7441, 0.04], ["Si", 0.014, 0.981, 0.9927], ["Si", 0.3009, 0.1267, 0.9948], ["Si", 0.1934, 0.4143, 0.0059], ["Si", 0.5063, 0.4854, 0.0067], ["Si", 0.397, 0.7707, 0.9998], ["Si", 0.687, 0.8977, 0.984], ["Si", 0.6014, 0.2047, 0.0019], ["Si", 0.8825, 0.325, 0.9989], ["Si", 0.8026, 0.6072, 0.006], ["Si", 0.103, 0.6909, 0.0057], ["Ho", 0.1689, 0.1502, 0.7828], ["O", 0.7697, 0.7381, 0.9744], ["Ho", 0.1512, 0.5712, 0.8616], ["O", 0.0469, 0.762, 0.8815], ["O", 0.558, 0.8512, 0.4752], ["O", 0.1535, 0.5539, 0.9762], ["Ho", 0.4723, 0.6609, 0.6216], ["O", 0.7299, 0.0449, 0.7202], ["O", 0.0387, 0.0454, 0.9414], ["O", 0.8777, 0.174, 0.6417], ["O", 0.3194, 0.6141, 0.5712], ["O", 0.8015, 0.0113, 0.8639], ["O", 0.3652, 0.5115, 0.8796], ["O", 0.6637, 0.6206, 0.8646], ["O", 0.2039, 0.7272, 0.796], ["Ho", 0.0631, 0.1408, 0.5909], ["O", 0.0055, 0.9903, 0.7839], ["O", 0.3255, 0.2904, 0.7517], ["O", 0.6267, 0.2305, 0.5894], ["O", 0.5488, 0.2642, 0.5014], ["Ho", 0.9608, 0.0511, 0.6972], ["O", 0.5475, 0.3495, 0.9747], ["O", 0.6393, 0.0718, 0.9705], ["O", 0.8702, 0.2306, 0.9553], ["O", 0.3299, 0.9982, 0.7475], ["Ho", 0.7815, 0.7626, 0.7125], ["O", 0.2539, 0.2954, 0.5818], ["Ga", 0.5356, 0.5273, 0.7291], ["O", 0.8227, 0.6408, 0.5061], ["O", 0.1108, 0.4355, 0.8015], ["Ga", 0.0403, 0.8025, 0.7784], ["O", 0.3379, 0.8186, 0.951], ["O", 0.646, 0.3892, 0.7574], ["O", 0.7035, 0.5615, 0.5981], ["O", 0.2807, 0.7725, 0.4772], ["O", 0.061, 0.3527, 0.4752], ["Ho", 0.8989, 0.4324, 0.7688], ["O", 0.124, 0.0454, 0.4758], ["Ho", 0.9549, 0.2112, 0.89], ["O", 0.0271, 0.6644, 0.5962], ["O", 0.8084, 0.8644, 0.6464], ["O", 0.3763, 0.079, 0.4931], ["O", 0.4314, 0.5499, 0.785], ["O", 0.9664, 0.2299, 0.7479], ["O", 0.5218, 0.8924, 0.6222], ["O", 0.0829, 0.6545, 0.5048], ["O", 0.0617, 0.8231, 0.9751], ["O", 0.4975, 0.2455, 0.8637], ["Ho", 0.3276, 0.9718, 0.6598], ["O", 0.2076, 0.513, 0.7113], ["O", 0.6346, 0.866, 0.9271], ["Ho", 0.8596, 0.4035, 0.6379], ["O", 0.0819, 0.4288, 0.6379], ["O", 0.4671, 0.1523, 0.6708], ["Ho", 0.589, 0.4274, 0.834], ["O", 0.0966, 0.3815, 0.8955], ["Ho", 0.5663, 0.036, 0.8789], ["Ho", 0.827, 0.7832, 0.8725], ["O", 0.62, 0.5331, 0.4763], ["Ho", 0.1901, 0.8094, 0.5628], ["O", 0.5671, 0.7184, 0.7288], ["Ho", 0.4159, 0.8195, 0.7843], ["Ho", 0.0915, 0.6484, 0.67], ["Ga", 0.2659, 0.4728, 0.7675], ["O", 0.2441, 0.2828, 0.9756], ["Ho", 0.1274, 0.4803, 0.561], ["O", 0.8692, 0.5519, 0.7008], ["O", 0.8433, 0.9505, 0.4752], ["Ho", 0.1974, 0.9268, 0.9018], ["O", 0.4667, 0.4846, 0.6725], ["O", 0.4633, 0.6209, 0.9768], ["O", 0.1535, 0.1257, 0.6661], ["O", 0.4046, 0.8642, 0.8602], ["O", 0.3444, 0.0829, 0.9423], ["Ho", 0.5082, 0.1551, 0.7435], ["Ho", 0.4224, 0.1656, 0.5593], ["Ho", 0.8019, 0.0962, 0.7937], ["O", 0.9229, 0.3526, 0.565], ["Ho", 0.7077, 0.3936, 0.5435], ["Ho", 0.277, 0.3368, 0.6662], ["Ho", 0.6679, 0.0599, 0.6407], ["O", 0.8471, 0.4759, 0.9756], ["O", 0.0112, 0.821, 0.7142], ["O", 0.3407, 0.4491, 0.4743], ["O", 0.9944, 0.9368, 0.5676], ["O", 0.2678, 0.7646, 0.6464], ["O", 0.7811, 0.2623, 0.4758], ["Ho", 0.4869, 0.6945, 0.9027], ["O", 0.8773, 0.7134, 0.7953], ["O", 0.1772, 0.126, 0.8579], ["Ho", 0.3019, 0.2879, 0.8989], ["O", 0.5799, 0.017, 0.8014], ["Ho", 0.8458, 0.7638, 0.576], ["O", 0.8116, 0.3062, 0.8306], ["O", 0.2665, 0.0118, 0.5864]]}, "structure_after_r2scan": {"lattice_angstrom": [[8.708, 4.354, 0.0], [-4.354, 8.708, 0.0], [0.0, 0.0, 29.068]], "sites_fractional": [["Si", 0.9874, 0.9948, 0.4472], ["Si", 0.2759, 0.0833, 0.4515], ["Si", 0.2031, 0.3982, 0.4454], ["Si", 0.4865, 0.4941, 0.4469], ["Si", 0.4141, 0.8087, 0.4465], ["Si", 0.6993, 0.9023, 0.4476], ["Si", 0.6201, 0.2197, 0.4541], ["Si", 0.9175, 0.3061, 0.4461], ["Si", 0.7715, 0.6028, 0.4569], ["Si", 0.1305, 0.6979, 0.4545], ["C", 0.2506, 0.2427, 0.4129], ["C", 0.3479, 0.9509, 0.4106], ["C", 0.4499, 0.6506, 0.4116], ["C", 0.5504, 0.3488, 0.4116], ["C", 0.6474, 0.0589, 0.4151], ["C", 0.7461, 0.748, 0.4133], ["C", 0.8514, 0.4597, 0.415], ["C", 0.9508, 0.1502, 0.4106], ["C", 0.0502, 0.8409, 0.4149], ["C", 0.1547, 0.5524, 0.412], ["Si", 0.1011, 0.1983, 0.3738], ["Si", 0.1986, 0.8973, 0.3746], ["Si", 0.3012, 0.6014, 0.3737], ["Si", 0.4011, 0.2957, 0.3749], ["Si", 0.4987, 0.0047, 0.3753], ["Si", 0.6001, 0.6992, 0.3742], ["Si", 0.7016, 0.4024, 0.3751], ["Si", 0.7982, 0.1023, 0.3746], ["Si", 0.8998, 0.7947, 0.3761], ["Si", 0.0001, 0.5055, 0.3756], ["C", 0.15, 0.05, 0.337], ["C", 0.45, 0.15, 0.337], ["C", 0.35, 0.45, 0.337], ["C", 0.65, 0.55, 0.337], ["C", 0.55, 0.85, 0.337], ["C", 0.85, 0.95, 0.337], ["C", 0.75, 0.25, 0.337], ["C", 0.05, 0.35, 0.337], ["C", 0.95, 0.65, 0.337], ["C", 0.25, 0.75, 0.337], ["Si", 0.0, 0.0, 0.2996], ["Si", 0.3, 0.1, 0.2996], ["Si", 0.2, 0.4, 0.2996], ["Si", 0.5, 0.5, 0.2996], ["Si", 0.4, 0.8, 0.2996], ["Si", 0.7, 0.9, 0.2996], ["Si", 0.6, 0.2, 0.2996], ["Si", 0.9, 0.3, 0.2996], ["Si", 0.8, 0.6, 0.2996], ["Si", 0.1, 0.7, 0.2996], ["C", 0.25, 0.25, 0.2621], ["C", 0.35, 0.95, 0.2621], ["C", 0.45, 0.65, 0.2621], ["C", 0.55, 0.35, 0.2621], ["C", 0.65, 0.05, 0.2621], ["C", 0.75, 0.75, 0.2621], ["C", 0.85, 0.45, 0.2621], ["C", 0.95, 0.15, 0.2621], ["C", 0.05, 0.85, 0.2621], ["C", 0.15, 0.55, 0.2621], ["Si", 0.1, 0.2, 0.2247], ["Si", 0.2, 0.9, 0.2247], ["Si", 0.3, 0.6, 0.2247], ["Si", 0.4, 0.3, 0.2247], ["Si", 0.5, 1.0, 0.2247], ["Si", 0.6, 0.7, 0.2247], ["Si", 0.7, 0.4, 0.2247], ["Si", 0.8, 0.1, 0.2247], ["Si", 0.9, 0.8, 0.2247], ["Si", 1.0, 0.5, 0.2247], ["C", 0.15, 0.05, 0.1872], ["C", 0.45, 0.15, 0.1872], ["C", 0.35, 0.45, 0.1872], ["C", 0.65, 0.55, 0.1872], ["C", 0.55, 0.85, 0.1872], ["C", 0.85, 0.95, 0.1872], ["C", 0.75, 0.25, 0.1872], ["C", 0.05, 0.35, 0.1872], ["C", 0.95, 0.65, 0.1872], ["C", 0.25, 0.75, 0.1872], ["Si", 0.0, 0.0, 0.1498], ["Si", 0.3, 0.1, 0.1498], ["Si", 0.2, 0.4, 0.1498], ["Si", 0.5, 0.5, 0.1498], ["Si", 0.4, 0.8, 0.1498], ["Si", 0.7, 0.9, 0.1498], ["Si", 0.6, 0.2, 0.1498], ["Si", 0.9, 0.3, 0.1498], ["Si", 0.8, 0.6, 0.1498], ["Si", 0.1, 0.7, 0.1498], ["C", 0.25, 0.25, 0.1123], ["C", 0.35, 0.95, 0.1123], ["C", 0.45, 0.65, 0.1123], ["C", 0.55, 0.35, 0.1123], ["C", 0.65, 0.05, 0.1123], ["C", 0.75, 0.75, 0.1123], ["C", 0.85, 0.45, 0.1123], ["C", 0.95, 0.15, 0.1123], ["C", 0.05, 0.85, 0.1123], ["C", 0.15, 0.55, 0.1123], ["Si", 0.0984, 0.1978, 0.0729], ["Si", 0.2026, 0.901, 0.0736], ["Si", 0.3017, 0.5987, 0.0772], ["Si", 0.3994, 0.2973, 0.076], ["Si", 0.4989, 0.9978, 0.0721], ["Si", 0.5987, 0.7032, 0.074], ["Si", 0.7008, 0.3994, 0.0768], ["Si", 0.802, 0.0988, 0.0715], ["Si", 0.8989, 0.8063, 0.0731], ["Si", 0.9986, 0.4989, 0.0765], ["C", 0.155, 0.0492, 0.0318], ["C", 0.448, 0.1521, 0.0361], ["C", 0.3498, 0.4492, 0.0406], ["C", 0.6519, 0.5485, 0.0406], ["C", 0.5451, 0.848, 0.0309], ["C", 0.85, 0.9531, 0.029], ["C", 0.7483, 0.2558, 0.0383], ["C", 0.0431, 0.3512, 0.0369], ["C", 0.9524, 0.6492, 0.0412], ["C", 0.2528, 0.7435, 0.0394], ["Si", 0.013, 0.9795, 0.9923], ["Si", 0.3011, 0.1244, 0.9948], ["Si", 0.1945, 0.4126, 0.0053], ["Si", 0.5067, 0.4843, 0.0064], ["Si", 0.3966, 0.7691, 0.9986], ["Si", 0.684, 0.895, 0.9837], ["Si", 0.6019, 0.2029, 0.0017], ["Si", 0.884, 0.3229, 0.9983], ["Si", 0.8023, 0.6055, 0.0058], ["Si", 0.1026, 0.6893, 0.0054], ["Ho", 0.1751, 0.125, 0.7827], ["O", 0.7685, 0.7371, 0.9748], ["Ho", 0.1526, 0.557, 0.8637], ["O", 0.0481, 0.7525, 0.8798], ["O", 0.5567, 0.8515, 0.4749], ["O", 0.1529, 0.5521, 0.976], ["Ho", 0.4668, 0.649, 0.6269], ["O", 0.7349, 0.0366, 0.7196], ["O", 0.0384, 0.0399, 0.9402], ["O", 0.884, 0.1522, 0.6412], ["O", 0.3145, 0.6099, 0.5758], ["O", 0.8024, 0.9984, 0.8619], ["O", 0.3618, 0.5035, 0.8819], ["O", 0.6641, 0.6121, 0.8629], ["O", 0.2082, 0.7063, 0.7945], ["Ho", 0.0654, 0.1213, 0.5917], ["O", 0.0054, 0.9706, 0.783], ["O", 0.327, 0.2681, 0.7514], ["O", 0.6321, 0.208, 0.5904], ["O", 0.5515, 0.2521, 0.5033], ["Ho", 0.9625, 0.0286, 0.6972], ["O", 0.5483, 0.3481, 0.9748], ["O", 0.6407, 0.0693, 0.9706], ["O", 0.8754, 0.2287, 0.9545], ["O", 0.3336, 0.9786, 0.7486], ["Ho", 0.7892, 0.7331, 0.713], ["O", 0.2574, 0.2776, 0.5836], ["Ga", 0.5372, 0.5011, 0.7292], ["O", 0.8242, 0.6508, 0.506], ["O", 0.1204, 0.4143, 0.8059], ["Ga", 0.046, 0.7839, 0.7773], ["O", 0.3382, 0.8123, 0.949], ["O", 0.6408, 0.3579, 0.757], ["O", 0.7245, 0.5331, 0.5997], ["O", 0.2783, 0.7705, 0.4773], ["O", 0.0617, 0.3521, 0.475], ["Ho", 0.9251, 0.4127, 0.767], ["O", 0.1227, 0.0433, 0.476], ["Ho", 0.9611, 0.2021, 0.8897], ["O", 0.0392, 0.6541, 0.5971], ["O", 0.8105, 0.8444, 0.6481], ["O", 0.3702, 0.0775, 0.495], ["O", 0.4342, 0.5279, 0.785], ["O", 0.9785, 0.209, 0.7473], ["O", 0.5234, 0.8734, 0.6242], ["O", 0.0857, 0.6435, 0.5042], ["O", 0.0625, 0.8214, 0.9746], ["O", 0.5049, 0.2369, 0.8644], ["Ho", 0.3309, 0.9529, 0.6602], ["O", 0.178, 0.4737, 0.7158], ["O", 0.6294, 0.8614, 0.927], ["Ho", 0.8684, 0.3823, 0.6384], ["O", 0.088, 0.4156, 0.6368], ["O", 0.4699, 0.1298, 0.6709], ["Ho", 0.6033, 0.4116, 0.8328], ["O", 0.1001, 0.3692, 0.8979], ["Ho", 0.569, 0.023, 0.876], ["Ho", 0.8309, 0.7721, 0.8674], ["O", 0.6224, 0.5308, 0.4777], ["Ho", 0.1871, 0.7962, 0.5574], ["O", 0.5754, 0.6903, 0.7288], ["Ho", 0.4156, 0.7956, 0.783], ["Ho", 0.1011, 0.6289, 0.6708], ["Ga", 0.2693, 0.4497, 0.7688], ["O", 0.2475, 0.281, 0.9754], ["Ho", 0.1328, 0.4647, 0.563], ["O", 0.8738, 0.5286, 0.7006], ["O", 0.8429, 0.9514, 0.4745], ["Ho", 0.196, 0.9174, 0.9024], ["O", 0.4535, 0.4636, 0.6742], ["O", 0.4649, 0.6195, 0.9762], ["O", 0.1552, 0.1048, 0.6659], ["O", 0.4081, 0.8509, 0.8576], ["O", 0.3407, 0.0765, 0.9426], ["Ho", 0.512, 0.1379, 0.7434], ["Ho", 0.4241, 0.1479, 0.5615], ["Ho", 0.8061, 0.0874, 0.7926], ["O", 0.9315, 0.33, 0.5656], ["Ho", 0.7142, 0.367, 0.5459], ["Ho", 0.2724, 0.3143, 0.6684], ["Ho", 0.6711, 0.0391, 0.6423], ["O", 0.8465, 0.4739, 0.9756], ["O", 0.0153, 0.7996, 0.713], ["O", 0.3419, 0.4483, 0.4745], ["O", 0.9957, 0.92, 0.5676], ["O", 0.29, 0.7373, 0.6617], ["O", 0.782, 0.2608, 0.4759], ["Ho", 0.488, 0.6854, 0.9017], ["O", 0.8829, 0.693, 0.7935], ["O", 0.1796, 0.1144, 0.8579], ["Ho", 0.305, 0.2764, 0.8986], ["O", 0.5878, 0.0072, 0.8004], ["Ho", 0.8515, 0.7442, 0.5786], ["O", 0.822, 0.2978, 0.8284], ["O", 0.2699, 0.9887, 0.5872]]}, "definitions": "The barrier for holes is the channel's valence edge less the insulator's, and that for electrons is the insulator's conduction edge less the channel's. By our own rule, the glass's valence edge passes over one filled level for every 20 anions, which in oxides usually puts it 0.2 to 0.7 eV under the highest, and with nitrogen can put it further. Its conduction edge passes over up to as many empty levels that are spread over fewer than ten atoms.", "run_times": ["r²SCAN and HSE06 on the channel's crystal in our DFT code (8 atoms): 9 s on 16 vCPUs (AMD EPYC).", "melt, quench and vibrations of the glass with PET-MAD, 6 runs (100 atoms): 1,534 to 1,810 s each on 4 vCPUs (AMD EPYC).", "r²SCAN relaxation of the glass in our DFT code, 6 runs (100 atoms): 187 to 495 s each on 16 vCPUs (AMD EPYC, Intel Xeon).", "levels of the glass in our DFT code, once with HSE06 and twice with dielectric-dependent PBE0, 6 runs (100 atoms): 275 to 605 s each on 16 vCPUs (AMD EPYC, Intel Xeon).", "melt and quench of the insulator on the channel with PET-MAD, 10 runs (225 atoms): 624 to 1,471 s each on 16 vCPUs (AMD EPYC, Intel Xeon).", "r²SCAN relaxation of the stack in our DFT code, 10 runs (225 atoms): 90 to 294 s each on 16 vCPUs (AMD EPYC, Intel Xeon)."]}